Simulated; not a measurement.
{"series": "XPS lines: Interstitial O, in a stack of monoclinic ZrO₂(010) between TiN(001) electrodes with 5.5 more O per nm², by its depth", "what_changes": "its depth. The atom with the hole differs too, as each member says", "about": "These values are gathered from the members' own records, and the series may have further members that aren't given here. A pair of members is compared in the methods that have both. The methods disagree on it if two put it in opposite orders, each by more than any stated margin, and it's otherwise too close to tell if one is within that margin. Signs are counted likewise. A percentage is null where the mean size is within the margin. Agreement between methods doesn't show that they're right.", "quantities": [{"quantity": "the change that the defect makes in an atom's N 1s binding energy, in eV", "methods_and_checks": ["XPS binding energies by ΔSCF in VASP 6.6.1, with plane waves to 420 eV and PAW potentials, in the meta-GGA r²SCAN, the meta-GGA LAK and the GGA PBEsol, each self-consistent. A binding energy is the total energy with one core electron taken from one atom, less the ground state's, with the atoms held. The valence electrons relax about the hole. The hole is spherical and has no spin, and the other core electrons are frozen, so there are no multiplets, spin–orbit splittings, satellites or widths. The structures were relaxed beforehand in our DFT code's r²SCAN. The runs have the one k-point (¼, ¼, 0), 0.2 eV of Gaussian smearing and no spin. The electron goes to the Fermi level, so the cell stays neutral. The hole's periodic images are removed by this study's own model of a Gaussian charge between grounded plates, with the oxide's calculated optical permittivity. The metal's electrons screen the hole, partly on its own atom, whose gain is counted in the bands within about 1 eV of the Fermi level. Holes are made only in the metal and within about 5.5 Å of it, since in so small a cell a further one and its images can pull the oxide's conduction band down to the Fermi level. The defect has the lowest form that a search found near its site, from starts that were built by rule or proposed by learned potentials. It's named as it was built, and its bonds show what it became. Only a few of the added and near atoms have a hole. Most near ones were picked for a bond to an added atom or for the largest change of their potential in our DFT code, so they aren't typical. The Fermi level sets its charge. Its own images are removed by that model too, with the static permittivity and a charge that is fitted to the far atoms' levels. Each binding energy is calculated as a difference from the same line in a gas, and put on an absolute scale by the measured N 1s at 405.56 eV in NH₃ (as given in Huang, J. Chem. Theory Comput., 20, 7990, 2024). A shift uses no measured value. Against measurements, this study's HSE06 values (r²SCAN's at metals) were off on average by 0.32 eV (28.4%) in 55 shifts of atoms at interfaces or defects (with the right sign in 50 of the 51 of 0.3 eV or more), 0.33 eV (12.1%) in 16 shifts between layers (with the right sign in 16 of the 16 of 0.3 eV or more) and 0.42 eV (42% of a typical shift of 1 eV) in 38 lines counted from another element's or from a metal's Fermi level. Our marks are 25% with nine right signs in ten for each of the first two groups, and 0.5 eV for the third. By those, the first misses. Without GeO₂'s values, whose miss led us to change Ge's PAW file, the first group was 0.29 eV (26.6%) off, and the first misses. 49 more measured values have no calculated one. A measured peak's assignment to a bonding is itself often inferred, and some were measured on another shell, as Ga's and Ge's 3d. As a test of the frozen core, HSE06's shifts between gas molecules were set against all-electron ΔSCF in PySCF: N 1s was, on average over 5 shifts, 0.07 eV (2%) off. Each value is one atom's, in one small model, and atoms of one bonding differ by a few tenths of an eV in a glass. The core is frozen but for the hole."], "members": [{"member": "interstitial O, 2.4 Å into the electrode from the electrode's outer plane at interface 1: N88, 2.7 Å from the defect's centre, with bonds to three Ti and one N", "note": "With the defect, N88 lies 2.5 Å from its own site in the clean stack; the added O301 has taken the site of N88; 11 bonds beyond the defect's own atoms have formed or broken, so the changes include a rearrangement of the stack.", "r²SCAN": 0.5, "LAK": 0.51, "PBEsol": 0.45}, {"member": "interstitial O, 2.5 Å into the monoclinic ZrO₂(010) from the electrode's outer plane at interface 1: N117, 3.6 Å from the defect's centre, with bonds to four Ti", "note": "With the defect, Ti115 lies 1.4 Å from its own site in the clean stack; 10 bonds beyond the defect's own atoms have formed or broken, so the changes include a rearrangement of the stack.", "r²SCAN": -0.49, "LAK": -0.51, "PBEsol": -0.49}, {"member": "interstitial O, 1.8 Å into the monoclinic ZrO₂(010) from the electrode's outer plane at interface 2: N12, 3.1 Å from the defect's centre, with bonds to five Ti", "note": "With the defect, the added O301 has taken the site of O285, which has moved by 2.2 Å; 6 bonds beyond the defect's own atoms have formed or broken, so the changes include a rearrangement of the stack.", "r²SCAN": -0.17, "LAK": -0.17, "PBEsol": -0.17}], "agreement": {"margin": 0.1, "all methods": {"on_each_member's_sign": {"agree": 3, "disagree": 0}, "on_each_pair's_order": {"agree": 3, "disagree": 0}}, "LAK against r²SCAN": {"on_each_member's_sign": {"agree": 3, "disagree": 0}, "on_each_pair's_order": {"agree": 3, "disagree": 0}, "mean_difference": -0.00333, "mean_absolute_difference_as_percent_of_the_mean_size": 2.6, "mean_absolute_difference_in_changes_between_members_as_percent_of_their_mean_size": 3.0}, "PBEsol against r²SCAN": {"on_each_member's_sign": {"agree": 3, "disagree": 0}, "on_each_pair's_order": {"agree": 3, "disagree": 0}, "mean_difference": -0.0167, "mean_absolute_difference_as_percent_of_the_mean_size": 4.3, "mean_absolute_difference_in_changes_between_members_as_percent_of_their_mean_size": 5.1}}}, {"quantity": "the added atom's O 1s binding energy from the Fermi level, in eV", "methods_and_checks": ["XPS binding energies by ΔSCF in VASP 6.6.1, with plane waves to 420 eV and PAW potentials, in the meta-GGA r²SCAN, the meta-GGA LAK and the GGA PBEsol, each self-consistent. A binding energy is the total energy with one core electron taken from one atom, less the ground state's, with the atoms held. The valence electrons relax about the hole. The hole is spherical and has no spin, and the other core electrons are frozen, so there are no multiplets, spin–orbit splittings, satellites or widths. The structures were relaxed beforehand in our DFT code's r²SCAN. The runs have the one k-point (¼, ¼, 0), 0.2 eV of Gaussian smearing and no spin. The electron goes to the Fermi level, so the cell stays neutral. The hole's periodic images are removed by this study's own model of a Gaussian charge between grounded plates, with the oxide's calculated optical permittivity. The metal's electrons screen the hole, partly on its own atom, whose gain is counted in the bands within about 1 eV of the Fermi level. Holes are made only in the metal and within about 5.5 Å of it, since in so small a cell a further one and its images can pull the oxide's conduction band down to the Fermi level. The defect has the lowest form that a search found near its site, from starts that were built by rule or proposed by learned potentials. It's named as it was built, and its bonds show what it became. Only a few of the added and near atoms have a hole. Most near ones were picked for a bond to an added atom or for the largest change of their potential in our DFT code, so they aren't typical. The Fermi level sets its charge. Its own images are removed by that model too, with the static permittivity and a charge that is fitted to the far atoms' levels. Each binding energy is calculated as a difference from the same line in a gas, and put on an absolute scale by the measured O 1s at 539.9 eV in H₂O (as given in Huang, J. Chem. Theory Comput., 20, 7990, 2024). A shift uses no measured value. Against measurements, this study's HSE06 values (r²SCAN's at metals) were off on average by 0.32 eV (28.4%) in 55 shifts of atoms at interfaces or defects (with the right sign in 50 of the 51 of 0.3 eV or more), 0.33 eV (12.1%) in 16 shifts between layers (with the right sign in 16 of the 16 of 0.3 eV or more) and 0.42 eV (42% of a typical shift of 1 eV) in 38 lines counted from another element's or from a metal's Fermi level. Our marks are 25% with nine right signs in ten for each of the first two groups, and 0.5 eV for the third. By those, the first misses. Without GeO₂'s values, whose miss led us to change Ge's PAW file, the first group was 0.29 eV (26.6%) off, and the first misses. 49 more measured values have no calculated one. A measured peak's assignment to a bonding is itself often inferred, and some were measured on another shell, as Ga's and Ge's 3d. Of the shifts in the first two groups, O's 12 were 0.50 eV (32.1%) off. As a test of the frozen core, HSE06's shifts between gas molecules were set against all-electron ΔSCF in PySCF: O 1s was, on average over 15 shifts, 0.02 eV (1%) off. Each value is one atom's, in one small model, and atoms of one bonding differ by a few tenths of an eV in a glass. The core is frozen but for the hole."], "members": [{"member": "interstitial O, 2.4 Å into the electrode from the electrode's outer plane at interface 1: O301, added, with bonds to five Ti", "note": "With the defect, N88 lies 2.5 Å from its own site in the clean stack; the added O301 has taken the site of N88; 11 bonds beyond the defect's own atoms have formed or broken, so the changes include a rearrangement of the stack.", "r²SCAN": 530.72, "LAK": 530.72, "PBEsol": 530.8}, {"member": "interstitial O, 2.5 Å into the monoclinic ZrO₂(010) from the electrode's outer plane at interface 1: O301, added, with bonds to two Zr and one Ti", "note": "With the defect, Ti115 lies 1.4 Å from its own site in the clean stack; 10 bonds beyond the defect's own atoms have formed or broken, so the changes include a rearrangement of the stack.", "r²SCAN": 529.69, "LAK": 529.66, "PBEsol": 529.83}, {"member": "interstitial O, 4.3 Å into the monoclinic ZrO₂(010) from the electrode's outer plane at interface 1: O301, added, with bonds to three Zr", "note": "With the defect, the added O301 has taken the site of O140, which has moved by 4.0 Å; 17 bonds beyond the defect's own atoms have formed or broken, so the changes include a rearrangement of the stack.", "r²SCAN": 530.47, "LAK": 530.46, "PBEsol": 530.54}, {"member": "interstitial O, 1.8 Å into the monoclinic ZrO₂(010) from the electrode's outer plane at interface 2: O301, added, with bonds to one Ti and one Zr", "note": "With the defect, the added O301 has taken the site of O285, which has moved by 2.2 Å; 6 bonds beyond the defect's own atoms have formed or broken, so the changes include a rearrangement of the stack.", "r²SCAN": 529.35, "LAK": 529.34, "PBEsol": 529.5}], "agreement": {"margin": 0.1, "all methods": {"on_each_member's_sign": {"agree": 4, "disagree": 0}, "on_each_pair's_order": {"agree": 6, "disagree": 0}}, "LAK against r²SCAN": {"on_each_member's_sign": {"agree": 4, "disagree": 0}, "on_each_pair's_order": {"agree": 6, "disagree": 0}, "mean_difference": -0.0125, "mean_absolute_difference_as_percent_of_the_mean_size": 0.0, "mean_absolute_difference_in_changes_between_members_as_percent_of_their_mean_size": 1.8}, "PBEsol against r²SCAN": {"on_each_member's_sign": {"agree": 4, "disagree": 0}, "on_each_pair's_order": {"agree": 6, "disagree": 0}, "mean_difference": 0.11, "mean_absolute_difference_as_percent_of_the_mean_size": 0.0, "mean_absolute_difference_in_changes_between_members_as_percent_of_their_mean_size": 6.1}}}, {"quantity": "the change that the defect makes in an atom's Ti 2p binding energy, in eV", "methods_and_checks": ["XPS binding energies by ΔSCF in VASP 6.6.1, with plane waves to 420 eV and PAW potentials, in the meta-GGA r²SCAN, the meta-GGA LAK and the GGA PBEsol, each self-consistent. A binding energy is the total energy with one core electron taken from one atom, less the ground state's, with the atoms held. The valence electrons relax about the hole. The hole is spherical and has no spin, and the other core electrons are frozen, so there are no multiplets, spin–orbit splittings, satellites or widths. The structures were relaxed beforehand in our DFT code's r²SCAN. The runs have the one k-point (¼, ¼, 0), 0.2 eV of Gaussian smearing and no spin. The electron goes to the Fermi level, so the cell stays neutral. The hole's periodic images are removed by this study's own model of a Gaussian charge between grounded plates, with the oxide's calculated optical permittivity. The metal's electrons screen the hole, partly on its own atom, whose gain is counted in the bands within about 1 eV of the Fermi level. Holes are made only in the metal and within about 5.5 Å of it, since in so small a cell a further one and its images can pull the oxide's conduction band down to the Fermi level. The defect has the lowest form that a search found near its site, from starts that were built by rule or proposed by learned potentials. It's named as it was built, and its bonds show what it became. Only a few of the added and near atoms have a hole. Most near ones were picked for a bond to an added atom or for the largest change of their potential in our DFT code, so they aren't typical. The Fermi level sets its charge. Its own images are removed by that model too, with the static permittivity and a charge that is fitted to the far atoms' levels. Each binding energy is calculated as a difference from the same line in a gas, and put on an absolute scale by the measured Ti 2p₃/₂ at 465.4 eV in TiCl₄ (as given in Kahk, Faraday Discuss., 236, 364, 2022). A shift uses no measured value. Against measurements, this study's HSE06 values (r²SCAN's at metals) were off on average by 0.32 eV (28.4%) in 55 shifts of atoms at interfaces or defects (with the right sign in 50 of the 51 of 0.3 eV or more), 0.33 eV (12.1%) in 16 shifts between layers (with the right sign in 16 of the 16 of 0.3 eV or more) and 0.42 eV (42% of a typical shift of 1 eV) in 38 lines counted from another element's or from a metal's Fermi level. Our marks are 25% with nine right signs in ten for each of the first two groups, and 0.5 eV for the third. By those, the first misses. Without GeO₂'s values, whose miss led us to change Ge's PAW file, the first group was 0.29 eV (26.6%) off, and the first misses. 49 more measured values have no calculated one. A measured peak's assignment to a bonding is itself often inferred, and some were measured on another shell, as Ga's and Ge's 3d. As a test of the frozen core, HSE06's shifts between gas molecules were set against all-electron ΔSCF in PySCF: Ti 2p was, in one shift, 0.29 eV (7%) too large. Each value is one atom's, in one small model, and atoms of one bonding differ by a few tenths of an eV in a glass. The core is frozen but for the hole."], "members": [{"member": "interstitial O, 2.4 Å into the electrode from the electrode's outer plane at interface 1: Ti70, bonded to the added O, with bonds to five N and one O", "note": "With the defect, N88 lies 2.5 Å from its own site in the clean stack; the added O301 has taken the site of N88; 11 bonds beyond the defect's own atoms have formed or broken, so the changes include a rearrangement of the stack.", "r²SCAN": 0.11, "LAK": 0.11, "PBEsol": 0.09}, {"member": "interstitial O, 2.5 Å into the monoclinic ZrO₂(010) from the electrode's outer plane at interface 1: Ti115, bonded to the added O, with bonds to four O and two N", "note": "With the defect, Ti115 lies 1.4 Å from its own site in the clean stack; 10 bonds beyond the defect's own atoms have formed or broken, so the changes include a rearrangement of the stack.", "r²SCAN": 0.4, "LAK": 0.38, "PBEsol": 0.34}, {"member": "interstitial O, 1.8 Å into the monoclinic ZrO₂(010) from the electrode's outer plane at interface 2: Ti16, bonded to the added O, with bonds to five N and one O", "note": "With the defect, the added O301 has taken the site of O285, which has moved by 2.2 Å; 6 bonds beyond the defect's own atoms have formed or broken, so the changes include a rearrangement of the stack.", "r²SCAN": -0.14, "LAK": -0.14, "PBEsol": -0.15}], "agreement": {"margin": 0.1, "all methods": {"on_each_member's_sign": {"agree": 2, "disagree": 0, "too_close_to_tell": 1}, "on_each_pair's_order": {"agree": 3, "disagree": 0}}, "LAK against r²SCAN": {"on_each_member's_sign": {"agree": 3, "disagree": 0}, "on_each_pair's_order": {"agree": 3, "disagree": 0}, "mean_difference": -0.00667, "mean_absolute_difference_as_percent_of_the_mean_size": 3.1, "mean_absolute_difference_in_changes_between_members_as_percent_of_their_mean_size": 3.7}, "PBEsol against r²SCAN": {"on_each_member's_sign": {"agree": 2, "disagree": 0, "too_close_to_tell": 1}, "on_each_pair's_order": {"agree": 3, "disagree": 0}, "mean_difference": -0.03, "mean_absolute_difference_as_percent_of_the_mean_size": 13.8, "mean_absolute_difference_in_changes_between_members_as_percent_of_their_mean_size": 9.3}}}, {"quantity": "the change that the defect makes in an atom's Zr 3d binding energy, in eV", "methods_and_checks": ["XPS binding energies by ΔSCF in VASP 6.6.1, with plane waves to 420 eV and PAW potentials, in the meta-GGA r²SCAN, the meta-GGA LAK and the GGA PBEsol, each self-consistent. A binding energy is the total energy with one core electron taken from one atom, less the ground state's, with the atoms held. The valence electrons relax about the hole. The hole is spherical and has no spin, and the other core electrons are frozen, so there are no multiplets, spin–orbit splittings, satellites or widths. The structures were relaxed beforehand in our DFT code's r²SCAN. The runs have the one k-point (¼, ¼, 0), 0.2 eV of Gaussian smearing and no spin. The electron goes to the Fermi level, so the cell stays neutral. The hole's periodic images are removed by this study's own model of a Gaussian charge between grounded plates, with the oxide's calculated optical permittivity. The metal's electrons screen the hole, partly on its own atom, whose gain is counted in the bands within about 1 eV of the Fermi level. Holes are made only in the metal and within about 5.5 Å of it, since in so small a cell a further one and its images can pull the oxide's conduction band down to the Fermi level. The defect has the lowest form that a search found near its site, from starts that were built by rule or proposed by learned potentials. It's named as it was built, and its bonds show what it became. Only a few of the added and near atoms have a hole. Most near ones were picked for a bond to an added atom or for the largest change of their potential in our DFT code, so they aren't typical. The Fermi level sets its charge. Its own images are removed by that model too, with the static permittivity and a charge that is fitted to the far atoms' levels. Each binding energy is calculated as a difference from the same line in a gas. A shift uses no measured value. Against measurements, this study's HSE06 values (r²SCAN's at metals) were off on average by 0.32 eV (28.4%) in 55 shifts of atoms at interfaces or defects (with the right sign in 50 of the 51 of 0.3 eV or more), 0.33 eV (12.1%) in 16 shifts between layers (with the right sign in 16 of the 16 of 0.3 eV or more) and 0.42 eV (42% of a typical shift of 1 eV) in 38 lines counted from another element's or from a metal's Fermi level. Our marks are 25% with nine right signs in ten for each of the first two groups, and 0.5 eV for the third. By those, the first misses. Without GeO₂'s values, whose miss led us to change Ge's PAW file, the first group was 0.29 eV (26.6%) off, and the first misses. 49 more measured values have no calculated one. A measured peak's assignment to a bonding is itself often inferred, and some were measured on another shell, as Ga's and Ge's 3d. As a test of the frozen core, HSE06's shifts between gas molecules were set against all-electron ΔSCF in PySCF: Zr 3d was, in one shift, 0.09 eV (4%) too large. Each value is one atom's, in one small model, and atoms of one bonding differ by a few tenths of an eV in a glass. The core is frozen but for the hole."], "members": [{"member": "interstitial O, 2.5 Å into the monoclinic ZrO₂(010) from the electrode's outer plane at interface 1: Zr132, bonded to the added O, with bonds to eight O", "note": "With the defect, Ti115 lies 1.4 Å from its own site in the clean stack; 10 bonds beyond the defect's own atoms have formed or broken, so the changes include a rearrangement of the stack. In r²SCAN, LAK and PBEsol the hole on Zr132 with the defect takes much of an electron from the metal, so its line is a well-screened state's, up to about 1 eV under the poorly screened one. In r²SCAN, LAK and PBEsol the hole on Zr132 in the clean stack takes much of an electron from the metal, so its line is a well-screened state's, up to about 1 eV under the poorly screened one.", "r²SCAN": -0.06, "LAK": -0.05, "PBEsol": -0.05}, {"member": "interstitial O, 4.3 Å into the monoclinic ZrO₂(010) from the electrode's outer plane at interface 1: Zr132, bonded to the added O, with bonds to six O", "note": "With the defect, the added O301 has taken the site of O140, which has moved by 4.0 Å; 17 bonds beyond the defect's own atoms have formed or broken, so the changes include a rearrangement of the stack. In r²SCAN, LAK and PBEsol the hole on Zr132 with the defect takes much of an electron from the metal, so its line is a well-screened state's, up to about 1 eV under the poorly screened one. In r²SCAN, LAK and PBEsol the hole on Zr132 in the clean stack takes much of an electron from the metal, so its line is a well-screened state's, up to about 1 eV under the poorly screened one.", "r²SCAN": -0.44, "LAK": -0.47, "PBEsol": -0.41}, {"member": "interstitial O, 1.8 Å into the monoclinic ZrO₂(010) from the electrode's outer plane at interface 2: Zr273, bonded to the added O, with bonds to eight O", "note": "With the defect, the added O301 has taken the site of O285, which has moved by 2.2 Å; 6 bonds beyond the defect's own atoms have formed or broken, so the changes include a rearrangement of the stack. In LAK the hole on Zr273 with the defect takes much of an electron from the metal, so its line is a well-screened state's, up to about 1 eV under the poorly screened one. In r²SCAN, LAK and PBEsol the hole on Zr273 in the clean stack takes much of an electron from the metal, so its line is a well-screened state's, up to about 1 eV under the poorly screened one.", "r²SCAN": 0.15, "LAK": 0.17, "PBEsol": 0.12}], "agreement": {"margin": 0.1, "all methods": {"on_each_member's_sign": {"agree": 2, "disagree": 0, "too_close_to_tell": 1}, "on_each_pair's_order": {"agree": 3, "disagree": 0}}, "LAK against r²SCAN": {"on_each_member's_sign": {"agree": 2, "disagree": 0, "too_close_to_tell": 1}, "on_each_pair's_order": {"agree": 3, "disagree": 0}, "mean_difference": 0.0, "mean_absolute_difference_as_percent_of_the_mean_size": 9.2, "mean_absolute_difference_in_changes_between_members_as_percent_of_their_mean_size": 8.5}, "PBEsol against r²SCAN": {"on_each_member's_sign": {"agree": 2, "disagree": 0, "too_close_to_tell": 1}, "on_each_pair's_order": {"agree": 3, "disagree": 0}, "mean_difference": 0.00333, "mean_absolute_difference_as_percent_of_the_mean_size": 10.8, "mean_absolute_difference_in_changes_between_members_as_percent_of_their_mean_size": 10.2}}}]}